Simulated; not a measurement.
{"property": "how strain changes a hop's barrier", "host": "orthorhombic Si2N2O", "formula": "Si2N2O", "defect": "an interstitial Zr", "symbol": "Zr_i", "method": "Plane-wave PAW DFT, in a supercell of 160 sites with one k-point away from Γ, Gaussian smearing of 0.01 eV and no symmetry, at 0 K and without vibrations, dispersion or spin–orbit coupling. The starts are the lowest form and the highest saddle of the lowest path for long-range travel that a search with elastic bands had found in r²SCAN, without strain and with an older build. r²SCAN relaxed the atoms to 0.005 eV/Å without strain, and to 0.01 at each strain of the series. The saddle, to twice those forces, came from a minimum-mode search that tested its curvature and order once but not its ends, and was mostly followed by relaxations across that mode and our own Newton steps along it. HSE06 and PBEsol each moved the atoms again, without strain. Each method has its own lattice and elastic constants, and its cutoff's middle is 570 eV in r²SCAN, 510 eV in HSE06 and 510 eV in PBEsol. Each relaxed cell was searched for lower electronic states, with an open shell's net spin held. A strained one starts from the unstrained structure and magnetic order, so another form may come lower under strain. Dipoles come from the stress less the perfect supercell's, averaged over the defect's own symmetry. Charged formation energies have Kumagai and Oba's correction, with r²SCAN's static permittivity and its slope in the strain. Their dipoles take the band edge's own slope, in place of the program's estimated offset. A barrier is a plain difference of energies.", "known_error": "This kind missed its check against measurements. The main methods missed five measured migration volumes, all small, by 93% of their mean size on average. Only one was in a host with a gap, germanium, where r²SCAN has the right sign but over twice the size. No saddle's anisotropy was checked. A migration volume can depend on the supercell's size, mostly in oxides and Ge. In r²SCAN a larger supercell changed 13 of 77 migration volumes by over 10% and 0.5 Å³, with a median of 19% among those. Ten of them were among the 32 in oxides, and two among the five in Ge.", "definitions": "Strain and stress are positive in tension. The conventional cell's a lies along x and its b in the plane of x and y, and tensors are listed as xx, yy, zz, yz, xz and xy. The elastic dipole is minus the formation energy's slope in the strain, with the atoms' chemical potentials fixed. The relaxation volume is that energy's slope in the pressure, where 1 Å³ is 6.24 meV/GPa. It's the crystal's change of volume at a fixed number of sites. An atom's listed neighbours are only its nearest, and may leave out bonds that are over about a tenth longer. A charged defect's values depend on where its electrons go, and have the Fermi level tied to the valence band's top unless they name the conduction band. Where a strain splits either edge, dipoles and slopes take its mean. The barrier is the saddle's energy over the lowest form's, which needn't lie beside it, and leaves out the defect's formation. The migration dipole is the saddle's less the mean over the lowest form's orientations, and a positive migration volume means that pressure raises the barrier. Under biaxial strain the crystal is a film on the named plane with a free face, and under uniaxial stress a bar along the named direction with free sides, both by linear elasticity.", "notes": ["This charge needn't be the stable one at a given Fermi level.", "Without strain, one such path runs only along one line, or any equivalent one, and the search found none as low that spreads further.", "All the methods share a supercell and k-point that needn't have the host's symmetry. Where an unpaired electron has nearly equal orbitals to choose from, that can pick one or turn the dipole."], "host_crystal": {"space_group": "Cmc2_1", "a_b_c_Å": {"r²SCAN": [8.885, 5.501, 4.856], "HSE06": [8.887, 5.506, 4.857], "PBEsol": [8.92, 5.517, 4.864]}, "volume_per_atom_Å3": {"r²SCAN": 11.87, "HSE06": 11.88, "PBEsol": 11.97}, "bulk_modulus_GPa": {"r²SCAN": 134, "HSE06": 143, "PBEsol": 123}, "elastic_constants_in_r²SCAN_GPa": {"C11": 322, "C12": 78, "C13": 51, "C22": 245, "C23": 31, "C33": 338, "C44": 144, "C55": 64, "C66": 79}, "band_gap_eV": {"r²SCAN": 5.63, "HSE06": 6.59, "PBEsol": 4.95}, "gap_under_pressure_meV_per_GPa": {"r²SCAN": 66.4, "HSE06": 57.8, "PBEsol": 64.8}}, "lowest_form": {"charge": 2, "net_spin_μB": 2, "structure_in_r²SCAN": {"point_group_within_0.04_Å": "m", "in_words": "One Zr lies between the sites, with 2 O at 2.23 to 2.26 Å, 2 N at 2.42 Å, 2 N at 2.62 Å and 6 Si at 2.88 to 3.08 Å. The largest moments, in μB, are 1.43 on Zr.", "nearest_atoms_Å": ["Zr 0.00 0.00 0.00", "O 0.00 2.17 0.49", "O 0.00 -1.08 -1.98", "N -1.89 -1.50 -0.15", "N 1.89 -1.50 -0.15", "N 2.34 1.16 -0.17", "N -2.34 1.17 -0.17", "Si 1.64 -1.43 -1.89", "Si -1.64 -1.43 -1.88", "Si -2.91 -0.29 0.63", "Si 2.91 -0.29 0.63", "Si 1.62 2.53 0.64", "Si -1.63 2.54 0.64"]}, "Bader_charges_and_volumes_in_r²SCAN": "Zr +1.59 e and 17.0 Å³; the perfect host's N -2.41 e and 17.5 Å³; the perfect host's O -1.70 e and 17.9 Å³; the perfect host's Si +3.26 e and 3.0 Å³", "elastic_dipole_eV": {"r²SCAN": [-5.4, 3.0, 1.8, 3.4, 0.0, 0.0], "HSE06": [-5.7, 3.4, 2.0, 3.2, 0.0, 0.0], "PBEsol": [-7.8, 0.6, 0.8, 3.1, 0.0, 0.0]}, "relaxation_volume_Å3": {"r²SCAN": 0.5, "HSE06": 0.6, "PBEsol": -2.0}, "relaxation_volume_with_the_Fermi_level_at_the_conduction_band_Å3": {"r²SCAN": 21.8, "HSE06": 19.2, "PBEsol": 18.7}}, "saddle": {"charge": 2, "net_spin_μB": 2, "structure_in_r²SCAN": {"point_group_within_0.04_Å": "m", "in_words": "One Zr lies between the sites, with 2 O at 2.14 to 2.24 Å, 2 N at 2.47 to 2.48 Å and 4 Si at 2.81 to 2.97 Å. The largest moments, in μB, are 1.40 on Zr.", "nearest_atoms_Å": ["Zr 0.00 0.00 0.00", "O 0.00 1.75 1.22", "O 0.01 -1.78 -1.36", "N 2.32 0.60 0.63", "N -2.32 0.60 0.64", "Si -1.62 -2.04 -1.05", "Si 1.64 -2.04 -1.06", "Si 1.64 1.98 1.47", "Si -1.65 1.99 1.48"]}, "Bader_charges_and_volumes_in_r²SCAN": "Zr +1.60 e and 18.0 Å³", "elastic_dipole_eV": {"r²SCAN": [-2.5, 8.3, 1.8, 4.4, 0.0, 0.0], "HSE06": [-2.5, 9.0, 2.0, 4.3, 0.0, 0.0], "PBEsol": [-4.7, 6.1, 1.0, 3.8, 0.0, 0.0]}, "relaxation_volume_Å3": {"r²SCAN": 4.1, "HSE06": 4.2, "PBEsol": 2.1}, "relaxation_volume_with_the_Fermi_level_at_the_conduction_band_Å3": {"r²SCAN": 25.4, "HSE06": 22.7, "PBEsol": 22.9}}, "hop": {"largest_moves_between_its_ends": "Zr by (0.0, -1.6, 1.8) Å", "barrier_eV": {"r²SCAN": 1.23, "HSE06": 1.29, "PBEsol": 1.26}, "migration_dipole_eV": {"r²SCAN": [3.0, 5.3, 0.0, 4.4, 0.0, 0.0], "HSE06": [3.2, 5.6, 0.0, 4.3, 0.0, 0.0], "PBEsol": [3.1, 5.5, 0.1, 3.8, 0.0, 0.0]}, "migration_volume_Å3": {"r²SCAN": 3.6, "HSE06": 3.5, "PBEsol": 4.1}, "slopes_of_the_barrier": {"meV_per_%_of_biaxial_strain": {"(0 0 1)": {"r²SCAN": -82, "HSE06": -88, "PBEsol": -86}}, "meV_per_%_of_strain_under_uniaxial_stress": {"[1 0 0]": {"r²SCAN": -14, "HSE06": -13, "PBEsol": -15}}}, "classical_rates_with_an_assumed_prefactor_of_1e13_per_s": {"at_400_°C": {"log10_of_hops_per_s": {"r²SCAN": 3.8, "HSE06": 3.4, "PBEsol": 3.5}, "factor_at_1_GPa_of_pressure": {"r²SCAN": 0.68, "HSE06": 0.69, "PBEsol": 0.64}, "range_of_the_methods_in_decades": 0.5}}}, "agreement_of_the_methods": "Each of the defect's volumes and slopes has 3 methods. Of the 7 that aren't close to zero, they differ on the sign of 1 (the volume of the lowest form), and their range is a median 14% of the largest size.", "series_in_r²SCAN": {"hydrostatic_pressure": {"volume_change_%": [-1.5, 0.0, 1.5], "pressure_GPa": [1.95, 0.0, -2.08], "lowest_form": {"mean_distance_from_Zr_to_its_2_nearest_O_Å": [2.242, 2.242, 2.243]}, "saddle": {"mean_distance_from_Zr_to_its_2_nearest_O_Å": [2.185, 2.19, 2.196]}, "barrier_eV": [1.271, 1.227, 1.183]}, "biaxial_strain_on_(0 0 1)": {"strain_%": [-2.0, -1.0, 0.0, 1.0, 2.0], "stress_GPa": [-6.44, -3.37, 0.0, 3.68, 7.53], "volume_change_per_unit_strain": 1.76, "lowest_form": {"mean_distance_from_Zr_to_its_2_nearest_O_Å": [2.224, 2.234, 2.242, 2.251, 2.258]}, "saddle": {"mean_distance_from_Zr_to_its_2_nearest_O_Å": [2.175, 2.183, 2.19, 2.197, 2.204]}, "barrier_eV": [1.379, 1.307, 1.227, 1.144, 1.062]}, "uniaxial_stress_along_[1 0 0]": {"strain_%": [-1.0, 0.0, 1.0], "stress_GPa": [-2.91, 0.0, 2.94], "volume_change_per_unit_strain": 0.57, "lowest_form": {"mean_distance_from_Zr_to_its_2_nearest_O_Å": [2.24, 2.242, 2.245]}, "saddle": {"mean_distance_from_Zr_to_its_2_nearest_O_Å": [2.19, 2.19, 2.191]}, "barrier_eV": [1.242, 1.227, 1.215]}}, "run_times": ["r²SCAN relaxation and search for lower states of the perfect supercell, in the DFT code (160 atoms): 101 s on 8 vCPUs (AMD EPYC).", "r²SCAN relaxation and search for lower states, in the DFT code (161 atoms): 307 s on 8 vCPUs (Intel Xeon).", "r²SCAN relaxations and searches for lower states under strain of the perfect supercell, in the DFT code, 3 runs (160 atoms): 156 to 574 s each on 8 vCPUs (AMD EPYC).", "r²SCAN relaxations and searches for lower states under strain, in the DFT code (161 atoms): 1,466 s on 8 vCPUs (Intel Xeon).", "r²SCAN saddle search and search for lower states, in the DFT code (161 atoms): 1,716 s on 8 vCPUs (Intel Xeon).", "r²SCAN saddle searches and searches for lower states under strain, in the DFT code (161 atoms): 15,050 s on 8 vCPUs (AMD EPYC 9755).", "HSE06 relaxation and search for lower states of the perfect supercell, in the DFT code (160 atoms): 24 s on one H200.", "HSE06 relaxation and search for lower states, in the DFT code (161 atoms): 29 s on one H100.", "HSE06 saddle search and search for lower states, in the DFT code (161 atoms): 367 s on one H100.", "PBEsol relaxation and search for lower states of the perfect supercell, in the DFT code (160 atoms): 53 s on 8 vCPUs (AMD EPYC).", "PBEsol relaxation and search for lower states, in the DFT code (161 atoms): 110 s on 8 vCPUs (AMD EPYC 9755).", "PBEsol saddle search and search for lower states, in the DFT code (161 atoms): 903 s on 8 vCPUs (AMD EPYC 9755)."]}